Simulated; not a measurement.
{"formula": "BaSr3Ti4O12", "space_group": "P4/mmm", "property": "vacancy", "of": {"defect": "Ba vacancy", "charge": 0}, "method": {"name": "r²SCAN supercell, relaxed in a fixed cell", "program": "dft", "known_error": "In 25 pure metals the vacancy's energy was 0.3 eV from the measured one on average and up to 1.1 eV off, and five vacancies other than O's in compounds with a gap were 0.2 to 1.1 eV too low; no alloy or metallic compound was checked, and of magnetic compounds only two oxides, whose O vacancies were 0.3 and 0.9 eV too high."}, "notes": ["It is in a supercell of 100 atoms that repeats every 8.8 Å.", "In the compound the chemical potential of Ba is at most its element's, and wherever it is lower, the vacancy costs less by as much.", "Only the neutral defect was calculated, though in a crystal with a gap a charged one may cost less.", "The remaining notes are on the crystal's structure and ground state.", "The gap in r²SCAN is typically 20 to 30% too narrow, by our tests."], "caution": "Some of these results are doubtful; see the notes after them.", "structure": {"cell": {"a": 3.929, "c": 15.716}, "sites": [["Ba", "1a", 0, 0, 0], ["Sr", "1b", 0, 0, 0.5], ["Sr", "2g", 0, 0, 0.2524], ["Ti", "2h", 0.5, 0.5, 0.1288], ["Ti", "2h", 0.5, 0.5, 0.3762], ["O", "1c", 0.5, 0.5, 0], ["O", "1d", 0.5, 0.5, 0.5], ["O", "2h", 0.5, 0.5, 0.2522], ["O", "4i", 0, 0.5, 0.1305], ["O", "4i", 0, 0.5, 0.3762]], "relaxed_in": "r²SCAN", "starting_structure": "a calculated one from the Materials Project"}, "values": {"formation_energy_with_its_atom_put_in_its_element_eV": 9.14, "the_same_with_no_atom_moved_eV": 10.09, "element_as": "bcc Ba (space group Im-3m)", "change_of_net_moment_muB": null}, "ground_state": {"method": "r²SCAN", "program": "dft", "energy_above_hull_meV_per_atom": 4, "magnetic_order": "none"}, "notes_on_the_results": {"notes": ["Relaxing moves the nearest atoms: 12 O by 0.05 Å outwards on average.", "It has a moment of 1.18 μB. This cell's electrons don't divide between the spins in whole numbers, as a lone defect's would, so its moment is unsure. The crystal's gap in r²SCAN is 2.22 eV, and the vacancy leaves 2.0 holes in the valence band or near it. Electrons or holes crowd the band of so small a cell, and an estimate of that, 0.24 eV, has been taken off the energy. Even so, the vacancy's energy can lie 0.5 eV from a lone one's.", "Many real oxides, nitrides and halides trap a hole on one or two anions beside a cation's vacancy, and a functional without exact exchange tends to spread it. So such a vacancy's empty levels may lie much deeper in the gap, and nothing here shows that it is a shallow acceptor.", "The vacancy is set against the supercell relaxed without it, which lies 0.09 eV under the undistorted crystal. A learned potential (PET-OMat) gave DFT its first guess, and found no other low minimum by pushing the atoms around this vacancy. Four further starting structures for DFT had a new bond between two of the vacancy's anions. One of those gave the lowest form, though those anions moved apart again. Its lead over the other forms may include the crystal's own gain. Also relaxed: the same site from its first guess, 0.18 eV higher (its largest move is Ti's 0.10 Å); the same site from a starting structure with bonded anions, 0.49 eV higher (its largest move is O's 1.39 Å and its shortest new contact is O–O at 1.47 Å); the same site from a starting structure with bonded anions, 0.56 eV higher (its largest move is O's 1.31 Å and its shortest new contact is O–O at 1.47 Å); the same site from a starting structure with bonded anions, 2.52 eV higher."]}, "run_times": {"this_property": ["The learned potential PET-OMat, relaxations of a supercell with a vacancy (99 atoms, 1 defect position): 74 s on 16 vCPUs (Intel Xeon).", "r²SCAN relaxation in a fixed cell, 8 runs (9 k-points): from 50 s (99 atoms, 4 steps) to 3.2 min (99 atoms, 17 steps) on 16 vCPUs (AMD EPYC), summing to 16 min.", "r²SCAN single point, 15 runs: from 51 s (99 atoms, 9 k-points, spin-polarised) to 3.5 min (99 atoms, 18 k-points, spin-polarised) on 16 vCPUs (AMD EPYC), summing to 26 min.", "r²SCAN single point, 2 runs (20 atoms): 21 s (45 k-points) and 30 s (90 k-points) on 4 vCPUs (AMD EPYC).", "Together these used 12 vCPU-hours.", "Its runs, timed or not, include those on the perfect crystal, but not any shared ones behind its element's energy."]}}